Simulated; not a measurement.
{"formula": "MgCo4Zn8", "space_group": "I4/mmm", "property": "magnetic ground state among collinear orders", "method": {"name": "r²SCAN", "program": "dft", "known_error": "On metals of V to Ni other than oxides and halides in our tests, it told rightly whether a magnet has a net moment or is an antiferromagnet in 82 of 96, made strong magnets' net moments 14% too large on average, and gave moments to 13 of 22 that have no magnetic order. Its competing phases and elements may have used any of our builds. Put on one zero, their energies agreed within 0.13 meV per atom in nine of ten, but about one magnetic run in fifty ended in another state."}, "notes": ["The moments are spins alone, and a site's is that within a sphere whose radius is about 0.4 of its atom's shortest bond.", "The polarisation is averaged over about 0.1 eV.", "Moments that are too large can reverse the polarisation's sign, as they do in iron.", "r²SCAN puts the magnetic metals Cr, Fe and Co too low in energy beside many of their compounds, so one that has been made can seem unstable, most of all where that element is among its competing phases.", "In our tests r²SCAN made most magnetic metals' net moments too large, a few by over half. A weak moment can be several times too large, and even a large one may not be real."], "caution": "Some of these results are doubtful; see the notes after them.", "values": {"magnetic_order": "ferromagnetic", "kind_of_order_is_decided_in_this_method": false, "net_moment_μB_per_formula_unit": 5.57, "magnetisation_T": 0.37, "site_moments_μB": {"Co": 1.51}, "spin_polarisation_at_fermi_level_percent": 14, "list_of_orders": [{"order": "spins opposed in none of the Co–Co pairs at 2.45 Å, half at 4.26 Å and all at 6.02 Å", "energy_meV_per_magnetic_atom": -0.7}, {"order": "parallel spins", "energy_meV_per_magnetic_atom": 0}, {"order": "spins opposed in none of the Co–Co pairs at 2.45 Å, half at 4.26 Å and half at 6.02 Å", "energy_meV_per_magnetic_atom": 14.5}, {"order": "spins opposed in none of the Co–Co pairs at 2.45 Å, all at 4.26 Å and none at 6.02 Å", "energy_meV_per_magnetic_atom": 39}, {"order": "spins opposed in all of the Co–Co pairs at 2.45 Å, all at 4.26 Å and none at 6.02 Å", "energy_meV_per_magnetic_atom": 210}]}, "structure": {"cell": {"a": 8.515, "c": 4.893}, "sites": [["Mg", "2a", 0, 0, 0], ["Co", "8f", 0.25, 0.25, 0.25], ["Zn", "8i", 0.3286, 0, 0], ["Zn", "8j", 0.2764, 0.5, 0]], "relaxed_in": "r²SCAN", "starting_structure": "a calculated one from the Alexandria database"}, "ground_state": {"method": "r²SCAN", "program": "dft", "energy_above_hull_meV_per_atom": 32}, "notes_on_the_results": {"notes": ["By their coarse meshes of k-points, the list's energies can be several meV off.", "The magnetic order is undecided, since the lowest states are too close to rank with confidence. One of them has opposed spins and no net moment, and the values are for another.", "This is the lowest state found from 11 collinear starts. The list's distances and energies, per Co, are from rougher runs with fewer k-points, on the structure relaxed from parallel spins. With the two compared states relaxed and with the full k-points, the best other state lies 3.5 meV per Co higher. The list leaves out further states, from +127 up."]}}